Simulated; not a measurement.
{"material": "amorphous SiO₂/largely crystalline HfO₂ with an oxide layer of 50% Al and 50% Ge", "family": "dipole layers between amorphous silica and largely crystalline hafnia", "design": {"dopant": "Ge", "codopant": "Al", "share": 50}, "added_cations_1e14_per_cm2": {"Al": 3.63, "Ge": 3.63}, "method": "Learned potentials made this structure. NEP89 quenched the two films, and PET-MAD relaxed them, and then, with every mass set to 25 u, melted the middle of the stack at 5000 K, held it at 3200 K for 4.5 ps, cooled it to 1400 K in 9 ps and then to 100 K, and relaxed it. r²SCAN at 500 eV (PAW, Γ point, dipole correction) then relaxed it for up to 12 steps, towards 0.12 eV/Å. Atoms tagged 0 stayed where the potentials put them, and those tagged 2 moved as one body. The undoped stacks' and crystalline oxides' values were calculated beforehand in the DFT code, with the same PAW files. A threshold shift is the vacuum step of a blank, which is the same stack with a layer of HfO₂, less this stack's.", "check_against_measurements": "This method missed its check: for six elements, differences between mean shifts were 0.32 V off, where 0.25 was allowed and predicting no change gives 0.44. That supports a large change's direction, and not its size. The other quantities are unchecked. Measured with Al alone, in other stacks: +40 mV for each 10¹⁴/cm² (Suarez-Segovia et al., IEEE Electron Device Letters), and +0.12 V for 0.56 nm of its oxide (Zheng et al., IEEE Transactions on Electron Devices, 2022). No measured shift was compared for Ge.", "limits": "There is no silicon channel, gate metal or fixed charge, and the layer was put at the interface by hand. The potentials have no explicit long-range electrostatics. PET-MAD's energies favour large dipoles more than r²SCAN's do, so it probably exaggerates differences between layers. The slab's free faces can set its gap. The melt's height is fixed by an assumed volume for each oxide, which the added thickness mostly repeats.", "note": "This is one small glass. Its step scatters from glass to glass by 0.6 to 1.2 V, depending on the layer, so only the mean of many is a prediction. A state's shares are as the DFT code divides it among the atoms, and another division would give other shares.", "zero_of_the_shifts": "The blank only adds HfO₂ to HfO₂, which should shift nothing, yet its vacuum step lies 0.26 ± 0.05 V from that of the stack with no layer, for an unknown cause. So the zero of these shifts is unsure by about that much, and those from the blank were mostly more negative than the measured ones.", "threshold_shift_of_all_cells_V": {"mean": 0.237, "standard_error": 0.084, "cells": 124, "mean_from_the_stack_with_no_layer": 0.502}, "r2SCAN": {"vacuum_step_hafnia_less_silica_eV": -1.761, "slab_gap_eV": 3.901, "highest_filled_state_shares": {"O": 0.95, "Si": 0.01, "Hf": 0.01, "Ge": 0.01, "Al": 0.02}, "lowest_empty_state_shares": {"O": 0.55, "Si": 0.02, "Hf": 0.12, "Ge": 0.29, "Al": 0.01}, "threshold_shift_V": 0.173, "largest_force_left_eV_per_angstrom": 0.107, "dopants": {"Al": {"effective_coordination_number": 4.44, "oxygen_bond_angstrom": 1.822, "share_of_its_oxygens_on_Si": 0.06, "share_of_its_oxygens_on_Hf": 0.94}, "Ge": {"effective_coordination_number": 3.97, "oxygen_bond_angstrom": 1.756, "share_of_its_oxygens_on_Si": 0.29, "share_of_its_oxygens_on_Hf": 0.57}}, "Si_O_Si_bridges": 45, "oxygens_on_one_Si": 6, "O_O_bonds": 0}, "structure_from_the_learned_potentials": {"cell_angstrom": [10.5, 10.5, 28.0], "elements": "O Si O O Si O O O O O O O Si Si O O Si Si O O Si O O O O O O Si Si O Si Si O Si Si Si O Si O O O Si Si O O O O O Si Si O O Si Si O O O O O O Si O O O O Si O O O O Si O O O O Hf O O Hf O O O O O O O Hf O O O O O O Hf O O O O Hf O O O Hf Hf O O Hf Hf O O O O O O O O Hf O Hf O Hf Hf O Hf O Hf O Hf O Hf Hf O Hf O O Hf O Hf Hf O O Hf O Hf O Ge O O O Ge O O Al Al O Al O O Ge O O O Ge O O Al", "tags": "1110101000100111000001001001111110110001010111110001001000010100101100101222221122111122212121221122121111222111111212221222212121112121222112111111111111111111111111", "positions_angstrom": [[2.557, 5.489, 10.529], [9.947, 8.125, 11.524], [9.301, 2.187, 11.695], [10.174, 3.996, 5.357], [5.205, 2.809, 11.108], [6.128, 1.006, 5.834], [6.676, 2.849, 11.826], [4.032, 7.667, 8.458], [0.287, 7.834, 7.672], [8.171, 8.088, 8.022], [3.908, 2.506, 12.085], [9.475, 1.37, 5.748], [5.433, 10.312, 6.729], [3.358, 4.345, 9.674], [10.242, 9.71, 11.698], [5.908, 7.94, 12.037], [9.619, 8.668, 8.422], [2.504, 10.096, 6.99], [2.319, 4.42, 5.735], [2.261, 8.677, 6.188], [0.765, 8.012, 6.128], [7.024, 6.7, 10.168], [1.303, 0.606, 6.617], [10.314, 9.224, 5.517], [6.761, 5.679, 12.833], [5.412, 8.695, 6.411], [7.575, 3.194, 5.658], [10.217, 3.505, 11.487], [4.466, 8.642, 12.074], [5.343, 1.593, 10.056], [7.088, 6.917, 11.767], [7.792, 1.638, 11.574], [10.181, 4.065, 9.965], [4.936, 7.294, 7.154], [2.145, 6.88, 11.296], [2.442, 2.326, 11.355], [6.409, 2.52, 7.961], [6.594, 1.3, 9.022], [6.242, 6.45, 7.601], [2.589, 2.938, 9.881], [8.523, 5.543, 8.58], [6.329, 10.23, 13.659], [10.264, 0.127, 6.401], [7.857, 1.166, 9.983], [1.213, 3.144, 12.022], [2.147, 9.521, 13.349], [4.821, 9.818, 13.152], [3.367, 7.417, 12.254], [9.132, 2.937, 6.065], [0.816, 5.0, 5.989], [6.099, 10.469, 8.212], [2.023, 7.935, 10.09], [6.217, 2.586, 6.336], [9.75, 4.507, 8.454], [9.69, 8.158, 9.934], [9.269, 3.171, 7.669], [0.504, 5.069, 7.587], [4.152, 6.164, 6.277], [0.719, 6.55, 5.424], [4.195, 9.284, 10.607], [3.755, 4.588, 6.508], [0.636, 7.056, 11.912], [2.544, 9.824, 8.582], [3.454, 4.271, 8.072], [7.156, 9.004, 14.239], [7.463, 6.754, 8.594], [4.847, 4.217, 10.355], [7.234, 0.422, 12.475], [3.888, 0.28, 6.588], [4.923, 3.544, 6.009], [3.257, 8.698, 9.435], [9.679, 10.195, 7.864], [2.236, 4.007, 18.716], [3.621, 2.149, 20.623], [0.896, 2.141, 20.818], [5.026, 7.39, 21.114], [3.654, 0.392, 22.574], [8.905, 0.393, 22.575], [8.581, 2.197, 18.477], [2.169, 5.43, 16.619], [0.889, 5.637, 20.822], [8.899, 3.892, 22.589], [1.9, 7.629, 15.463], [1.625, 9.351, 17.189], [4.62, 2.14, 17.067], [0.015, 0.438, 16.115], [10.272, 3.888, 21.114], [3.65, 3.889, 22.584], [1.215, 0.386, 22.633], [0.631, 0.98, 13.867], [3.613, 5.635, 20.626], [4.963, 5.611, 17.121], [8.863, 5.635, 20.628], [3.454, 5.61, 18.536], [8.872, 2.151, 20.628], [0.896, 9.136, 20.815], [4.659, 9.11, 16.995], [2.254, 0.391, 18.962], [2.363, 2.14, 22.206], [8.902, 7.388, 22.579], [9.994, 0.368, 18.833], [6.461, 7.395, 22.643], [8.616, 7.888, 14.973], [1.066, 9.551, 15.032], [2.314, 7.289, 18.594], [8.586, 2.213, 14.343], [5.026, 3.892, 21.113], [7.614, 2.143, 22.21], [6.142, 9.14, 20.822], [7.534, 4.145, 18.397], [10.166, 7.702, 19.031], [7.479, 0.398, 18.633], [7.653, 7.052, 18.444], [4.752, 3.864, 19.007], [6.104, 0.81, 14.903], [1.211, 7.389, 22.638], [0.666, 3.861, 17.3], [6.465, 0.392, 22.636], [10.277, 7.386, 21.111], [6.458, 3.892, 22.642], [8.685, 9.081, 18.454], [5.031, 0.394, 21.11], [3.65, 7.388, 22.581], [7.609, 5.641, 22.214], [6.147, 2.144, 20.821], [5.958, 0.329, 17.249], [6.139, 5.643, 20.827], [3.294, 9.172, 18.531], [3.62, 9.139, 20.625], [6.006, 7.467, 17.316], [0.735, 7.258, 17.317], [9.994, 3.746, 19.059], [2.362, 9.136, 22.206], [9.634, 8.403, 16.678], [8.872, 9.139, 20.626], [3.253, 2.142, 18.571], [1.208, 3.887, 22.64], [10.282, 0.388, 21.108], [7.612, 9.14, 22.208], [4.768, 0.346, 18.929], [9.616, 6.153, 14.81], [2.358, 5.636, 22.21], [4.801, 7.404, 18.989], [5.861, 3.777, 17.318], [7.189, 9.114, 16.966], [6.018, 5.561, 14.419], [1.982, 0.799, 11.189], [1.692, 2.058, 17.256], [10.071, 8.806, 14.095], [0.068, 4.954, 14.018], [9.721, 4.631, 12.535], [4.33, 6.049, 14.496], [8.69, 5.524, 18.745], [0.897, 0.473, 17.692], [9.637, 2.57, 16.89], [7.076, 2.304, 15.037], [0.42, 3.613, 15.126], [6.202, 3.92, 15.127], [1.062, 0.046, 12.448], [7.105, 2.127, 16.852], [6.853, 6.623, 15.556], [1.76, 5.422, 13.685], [2.659, 6.123, 14.988], [8.558, 7.52, 12.199], [10.034, 5.634, 17.499], [10.11, 1.904, 15.108]]}, "structure_after_r2SCAN": {"cell_angstrom": [10.5, 10.5, 28.0], "elements": "O Si O O Si O O O O O O O Si Si O O Si Si O O Si O O O O O O Si Si O Si Si O Si Si Si O Si O O O Si Si O O O O O Si Si O O Si Si O O O O O O Si O O O O Si O O O O Si O O O O Hf O O Hf O O O O O O O Hf O O O O O O Hf O O O O Hf O O O Hf Hf O O Hf Hf O O O O O O O O Hf O Hf O Hf Hf O Hf O Hf O Hf O Hf Hf O Hf O O Hf O Hf Hf O O Hf O Hf O Ge O O O Ge O O Al Al O Al O O Ge O O O Ge O O Al", "tags": "1110101000100111000001001001111110110001010111110001001000010100101100101222221122111122212121221122121111222111111212221222212121112121222112111111111111111111111111", "positions_angstrom": [[2.569, 5.468, 10.527], [9.995, 8.098, 11.525], [9.29, 2.208, 11.71], [10.174, 3.996, 5.357], [5.202, 2.786, 11.112], [6.128, 1.006, 5.834], [6.669, 2.821, 11.839], [4.032, 7.667, 8.458], [0.287, 7.834, 7.672], [8.171, 8.088, 8.022], [3.91, 2.481, 12.085], [9.475, 1.37, 5.748], [5.433, 10.312, 6.729], [3.364, 4.323, 9.672], [10.288, 9.664, 11.816], [5.963, 7.902, 12.069], [9.619, 8.668, 8.422], [2.504, 10.096, 6.99], [2.319, 4.42, 5.735], [2.261, 8.677, 6.188], [0.765, 8.012, 6.128], [7.037, 6.694, 10.173], [1.303, 0.606, 6.617], [10.314, 9.224, 5.517], [6.839, 5.64, 12.848], [5.412, 8.695, 6.411], [7.575, 3.194, 5.658], [10.225, 3.513, 11.508], [4.524, 8.612, 12.101], [5.344, 1.576, 10.056], [7.143, 6.889, 11.778], [7.799, 1.631, 11.572], [10.164, 4.091, 9.988], [4.936, 7.294, 7.154], [2.195, 6.863, 11.297], [2.448, 2.295, 11.353], [6.409, 2.52, 7.961], [6.594, 1.3, 9.022], [6.242, 6.45, 7.601], [2.6, 2.91, 9.88], [8.523, 5.543, 8.58], [6.446, 10.172, 13.696], [10.264, 0.127, 6.401], [7.856, 1.162, 9.986], [1.22, 3.116, 12.014], [2.254, 9.429, 13.35], [4.926, 9.767, 13.205], [3.436, 7.364, 12.255], [9.132, 2.937, 6.065], [0.816, 5.0, 5.989], [6.099, 10.469, 8.212], [2.063, 7.942, 10.115], [6.217, 2.586, 6.336], [9.75, 4.507, 8.454], [9.729, 8.212, 9.943], [9.269, 3.171, 7.669], [0.504, 5.069, 7.587], [4.152, 6.164, 6.277], [0.719, 6.55, 5.424], [4.235, 9.266, 10.634], [3.755, 4.588, 6.508], [0.682, 7.024, 11.905], [2.544, 9.824, 8.582], [3.454, 4.271, 8.072], [7.312, 8.955, 14.244], [7.463, 6.754, 8.594], [4.852, 4.19, 10.355], [7.29, 0.413, 12.5], [3.888, 0.28, 6.588], [4.923, 3.544, 6.009], [3.284, 8.712, 9.446], [9.679, 10.195, 7.864], [2.473, 3.92, 18.802], [3.865, 2.051, 20.716], [1.14, 2.043, 20.911], [5.27, 7.292, 21.206], [3.898, 0.294, 22.667], [9.149, 0.295, 22.667], [8.816, 2.096, 18.561], [2.363, 5.333, 16.679], [1.133, 5.539, 20.915], [9.143, 3.794, 22.682], [2.082, 7.537, 15.523], [1.908, 9.274, 17.264], [4.867, 2.04, 17.168], [0.266, 0.356, 16.197], [10.516, 3.79, 21.206], [3.893, 3.791, 22.677], [1.459, 0.288, 22.726], [0.814, 0.922, 13.933], [3.857, 5.537, 20.719], [5.193, 5.517, 17.211], [9.107, 5.537, 20.721], [3.694, 5.515, 18.63], [9.116, 2.053, 20.721], [1.14, 9.038, 20.907], [4.92, 9.008, 17.095], [2.495, 0.304, 19.063], [2.607, 2.042, 22.298], [9.146, 7.29, 22.672], [10.248, 0.266, 18.918], [6.705, 7.297, 22.736], [8.742, 7.894, 15.136], [1.254, 9.457, 15.087], [2.563, 7.195, 18.67], [8.781, 2.087, 14.45], [5.269, 3.794, 21.206], [7.858, 2.045, 22.303], [6.386, 9.042, 20.914], [7.769, 4.049, 18.481], [10.416, 7.603, 19.133], [7.719, 0.282, 18.686], [7.898, 6.946, 18.512], [4.996, 3.769, 19.096], [6.266, 0.733, 14.975], [1.455, 7.291, 22.731], [0.892, 3.768, 17.383], [6.709, 0.294, 22.729], [10.521, 7.288, 21.203], [6.702, 3.794, 22.735], [8.942, 8.977, 18.536], [5.275, 0.296, 21.202], [3.894, 7.29, 22.674], [7.853, 5.543, 22.306], [6.39, 2.046, 20.913], [6.195, 0.229, 17.319], [6.383, 5.545, 20.92], [3.537, 9.086, 18.622], [3.864, 9.041, 20.718], [6.233, 7.362, 17.402], [0.972, 7.165, 17.406], [10.224, 3.652, 19.149], [2.606, 9.038, 22.298], [9.911, 8.346, 16.795], [9.116, 9.041, 20.719], [3.494, 2.054, 18.661], [1.452, 3.789, 22.732], [10.526, 0.29, 21.201], [7.856, 9.042, 22.3], [5.017, 0.246, 19.016], [9.695, 6.118, 14.911], [2.602, 5.538, 22.302], [5.048, 7.306, 19.085], [6.097, 3.683, 17.394], [7.467, 8.987, 16.981], [6.164, 5.478, 14.454], [2.004, 0.761, 11.215], [1.94, 1.969, 17.343], [10.198, 8.75, 14.223], [0.134, 4.913, 14.1], [9.775, 4.606, 12.618], [4.452, 5.862, 14.533], [8.927, 5.42, 18.838], [1.153, 0.377, 17.766], [9.883, 2.453, 16.991], [7.262, 2.213, 15.106], [0.546, 3.573, 15.202], [6.421, 3.853, 15.202], [1.152, -0.021, 12.5], [7.335, 2.037, 16.925], [6.962, 6.581, 15.582], [1.823, 5.381, 13.738], [2.79, 6.009, 15.026], [8.617, 7.479, 12.177], [10.265, 5.545, 17.6], [10.315, 1.822, 15.191]]}, "run_times": ["melt and quench of 2 cells with the learned potential PET-MAD, 64 runs (166 atoms): 2,075 to 5,449 s each on 4 vCPUs (AMD EPYC, Intel Xeon).", "r²SCAN relaxation, 128 runs (166 atoms): 101 to 726 s each on 16 vCPUs (AMD EPYC, Intel Xeon).", "HSE06 single point, 4 runs (166 atoms): 355 to 490 s each on 16 vCPUs (AMD EPYC)."]}